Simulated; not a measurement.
{"formula": "BaSrCrO4", "space_group": "P2_1/m", "property": "lattice thermal conductivity", "of": {"temperature_K": 300}, "method": {"name": "harmonic phonons by finite displacements in r²SCAN+U", "program": "Our DFT code for the forces and phonopy 4.13 for the interpolation, with our own scripts for the force constants and sums", "known_error": "In our tests of r²SCAN, 11 of 136 crystals with a measured structure had an imaginary mode, and in 7 crystals whose lowest mode was at 20i to 73i cm⁻¹, VASP's lay within 9 cm⁻¹ of it."}, "notes": ["Its magnetic state has less symmetry than its space group, as has any distortion that comes with it, which can split modes, and where it makes two kinds of one named point, the softer is listed.", "The remaining notes are on the crystal's structure and ground state.", "In our tests on oxides, the gap in r²SCAN with a U missed measured ones by 0.5 eV on average, and was about as often too wide as too narrow.", "r²SCAN+U can choose the wrong magnetic order, or give one to a crystal that really has none."], "caution": "Some of these results are doubtful; see the notes after them.", "values": {"conductivity_W_per_m_K": null}, "structure": {"cell": {"a": 5.899, "b": 5.859, "c": 7.255, "beta": 108.8}, "sites": [["Ba", "2e", 0.2108, 0.25, 0.4308], ["Sr", "2e", 0.3039, 0.25, 0.9613], ["Cr", "2e", 0.7498, 0.25, 0.8123], ["O", "2e", 0.9173, 0.25, 0.0597], ["O", "2e", 0.9351, 0.25, 0.6623], ["O", "4f", 0.4571, 0.5191, 0.2384]], "relaxed_in": "r²SCAN+U (U = 1 eV on Cr)", "starting_structure": "a calculated one from the Alexandria database"}, "ground_state": {"method": "r²SCAN+U", "program": "our DFT code", "energy_above_hull_meV_per_atom": 49, "magnetic_order": "antiferromagnetic", "kind_of_order_is_decided_in_this_method": false}, "notes_on_the_results": {"notes": ["No conductivity was calculated, since the Boltzmann equation needs every phonon to be real.", "There are imaginary modes at 4 of the 8 wavevectors that were calculated. The lowest calculated mode is 62i cm⁻¹ at Γ. It has 64% of its kinetic energy on O and 34% on Sr, and moves the atoms mostly along b. O moves furthest. So the crystal would distort at 0 K, unless zero-point motion prevents it. Heat can make such a structure stable, which harmonic phonons can't show.", "The remaining notes are on the crystal's structure and ground state.", "The magnetic order is undecided, since the lowest states are too close to rank with confidence.", "The gap depends on the order: in r²SCAN+U and on the same k-points, another state, with a net moment of 2.0 μB per formula unit, has a gap that is 0.19 eV narrower."]}, "run_times": {"this_property": ["Our DFT code, r²SCAN+U single point, 190 runs (spin-polarised): from 25 s (28 atoms, 4×4×4 k-mesh) to 2.0 min (56 atoms, 32 k-points) on 16 vCPUs, summing to 3.1 h.", "Our DFT code, PBEsol+U single point, 5 runs (28 atoms, spin-polarised): from 8 s (3×3×3 k-mesh) to 23 s (96 k-points) on 16 vCPUs (AMD EPYC), summing to 67 s.", "Our DFT code, PBEsol+U search for the lowest filling of the orbitals, 2 runs (28 atoms, spin-polarised, light settings): 12 s (9 k-points) and 62 s (8 k-points) on 4 vCPUs (AMD EPYC).", "Our DFT code, PBEsol+U relaxation, 2 runs (28 atoms, spin-polarised): 25 s (3×3×3 k-mesh, 5 steps) and 33 s (24 k-points, 9 steps) on 16 vCPUs (AMD EPYC).", "Our DFT code, PBEsol+U single point with band energies, 3 runs (28 atoms, 96 k-points, spin-polarised): from 32 s (bands at 91 k-points) to 50 s (bands at 15 k-points) on 16 vCPUs, summing to 2.0 min.", "Our DFT code, PBEsol+U DFPT permittivity and Born charges with their ground state (28 atoms, 36 k-points, further k-points of its own for the field's response, spin-polarised): 76 s on 16 vCPUs (AMD EPYC).", "phonopy, phonon spectrum and thermal properties from given force constants (14 atoms): 6 s on 4 vCPUs (AMD EPYC).", "phonopy, phonon density of states from given force constants (14 atoms): 3 s on 4 vCPUs (AMD EPYC).", "Together these used 52 vCPU-hours."]}}